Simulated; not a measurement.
{"series": "Splitting the dimer of NiZ2, in the gas", "what_changes": "the ligand Z", "about": "These values are gathered from the members' own records, and the series may have further members that aren't given here. A pair of members is compared in the methods that have both. The methods disagree on it if two put it in opposite orders, each by more than any stated margin, and it's otherwise too close to tell if one is within that margin. Signs are counted likewise. A percentage is null where the mean size is within the margin. Agreement between methods doesn't show that they're right.", "quantities": [{"quantity": "the reaction's enthalpy at 298 K, in kJ/mol", "methods_and_checks": ["Single points, in Gaussian bases, on PBE0-D3(BJ) structures, with shared vibrational and spin–orbit terms. CCSD(T) is in a triple-zeta basis, with MP2's correction to quadruple zeta. A member may never have been made. The check that follows covers only the members that are marked as within it. On 20 measured enthalpies of splitting dimers (halides of Li, Na, K, Al, Ga, In, Sn and Fe, and Al2Me6), ωB97M-V is off by a mean of 5 kJ/mol (3.1%), and passes the marks that were set beforehand."], "members": [{"member": "NiCl2 (Z = Cl)", "note": "The dimer is bridged by 2 Cl. In ωB97M-V, [NiCl2]2 is a mixture of spins (⟨S²⟩ is 2.00, against 0.00 for a pure singlet), and its energy isn't corrected for that. In ωB97M-V the quintet of [NiCl2]2 is only 1 kJ/mol higher, which is too little to be sure of its spin.", "ωB97M-V": 129.8, "PBE0-D3(BJ)": 131.2, "r²SCAN-D4": 127.7, "ωB97M(2)": 130.5}, {"member": "NiBr2 (Z = Br)", "note": "The dimer is bridged by 2 Br. In ωB97M-V, [NiBr2]2 is a mixture of spins (⟨S²⟩ is 2.00, against 0.00 for a pure singlet), and its energy isn't corrected for that. In ωB97M-V the quintet of [NiBr2]2 is only 2 kJ/mol higher, which is too little to be sure of its spin.", "ωB97M-V": 128.7, "PBE0-D3(BJ)": 131.8, "r²SCAN-D4": 126.1, "ωB97M(2)": 131.3}, {"member": "NiI2 (Z = I)", "note": "The dimer is bridged by 3 I. In ωB97M-V, [NiI2]2 is a mixture of spins (⟨S²⟩ is 1.97, against 0.00 for a pure singlet), and its energy isn't corrected for that. In ωB97M-V the quintet of [NiI2]2 is only 8 kJ/mol higher, which is too little to be sure of its spin. ", "ωB97M-V": 134.4, "PBE0-D3(BJ)": 137.2, "r²SCAN-D4": 130.8, "ωB97M(2)": 154.0}], "agreement": {"margin": 4.0, "all methods": {"on_each_member's_sign": {"agree": 3, "disagree": 0}, "on_each_pair's_order": {"agree": 1, "disagree": 0, "too_close_to_tell": 2}}, "PBE0-D3(BJ) against ωB97M-V": {"on_each_member's_sign": {"agree": 3, "disagree": 0}, "on_each_pair's_order": {"agree": 2, "disagree": 0, "too_close_to_tell": 1}, "mean_difference": 2.43, "mean_absolute_difference_as_percent_of_the_mean_size": 1.9, "mean_absolute_difference_in_changes_between_members_as_percent_of_their_mean_size": null}, "r²SCAN-D4 against ωB97M-V": {"on_each_member's_sign": {"agree": 3, "disagree": 0}, "on_each_pair's_order": {"agree": 1, "disagree": 0, "too_close_to_tell": 2}, "mean_difference": -2.77, "mean_absolute_difference_as_percent_of_the_mean_size": 2.1, "mean_absolute_difference_in_changes_between_members_as_percent_of_their_mean_size": null}, "ωB97M(2) against ωB97M-V": {"on_each_member's_sign": {"agree": 3, "disagree": 0}, "on_each_pair's_order": {"agree": 2, "disagree": 0, "too_close_to_tell": 1}, "mean_difference": 7.63, "mean_absolute_difference_as_percent_of_the_mean_size": 5.8, "mean_absolute_difference_in_changes_between_members_as_percent_of_their_mean_size": null}}}]}